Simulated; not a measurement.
{"formula": "Cs4YF7", "space_group": "C2/m", "property": "effective masses", "method": {"name": "r²SCAN without spin–orbit coupling or phonons, as the bare bands' conductivity masses, averaged over each edge's carriers at 300 K", "program": "The DFT code and BoltzTraP2 26.3.1", "known_error": "We have no test on bands as narrow as its holes', whose masses depend strongly on the functional, and whose real carriers often hop as small polarons, while in our tests the electrons' masses of 12 semiconductors were 8% off HSE06's."}, "notes": ["A carrier's mass is the harmonic mean over directions.", "The distance to the next band is the least at one k-point, among the states within 0.1 eV of the edge.", "A density-of-states mass gives the effective density of states at 300 K, and can lie under the conductivity mass where a band isn't parabolic.", "Values are capped at 50 mₑ. A heavier mass is only rough, and the interpolation's noise can make it far too light.", "Coordinates of k are in the reciprocal axes of the conventional cell.", "The remaining notes are on the crystal's structure and ground state.", "The gap of a halide in r²SCAN is typically 25 to 35% too narrow, by our tests."], "structure": {"cell": {"a": 14.769, "b": 4.473, "c": 11.252, "beta": 124.01}, "sites": [["Cs", "4i", 0.2825, 0, 0.6645], ["Cs", "4i", 0.4198, 0, 0.2649], ["Y", "2a", 0, 0, 0], ["F", "2b", 0, 0.5, 0], ["F", "4i", 0.0242, 0, 0.208], ["F", "4i", 0.1747, 0, 0.1088], ["F", "4i", 0.3645, 0, 0.4764]], "relaxed_in": "r²SCAN", "starting_structure": "a calculated one from the Alexandria database"}, "values": {"electron_mass_mₑ": 0.59, "electron_masses_by_direction_mₑ": {"along b": 0.49, "at 11° from the normal to the ab plane": 0.61, "at 11° from a": 0.71}, "electron_density_of_states_mass_mₑ": 0.58, "effective_density_of_conduction_states_at_300_K_per_cm3": 1.1e+19, "conduction_bottom_at": "Γ", "distance_to_the_next_conduction_band_eV": 1.06, "hole_mass_mₑ": 24, "hole_masses_by_direction_mₑ": {"along b": 8.6, "at 17° from the normal to the bc plane": "over 50", "at 17° from c": "over 50"}, "hole_density_of_states_mass_mₑ": 19, "effective_density_of_valence_states_at_300_K_per_cm3": 2.1e+21, "valence_top_at": "near k = (0.01, 0.5, 0)", "distance_to_the_next_valence_band_eV": 0.0}, "ground_state": {"method": "r²SCAN", "program": "dft", "energy_above_hull_meV_per_atom": 60, "magnetic_order": "none"}, "notes_on_the_results": {"notes": ["Holes, whose edge lies at a point near k = (0.01, 0.5, 0): 8.59 mₑ along b, 110 at 17° from the normal to the bc plane and 530 at 17° from c, with a harmonic mean of 23.6. Their density-of-states mass, with all bands and valleys, is 19.4 mₑ. At the edge's own wavevector, the next band lies 0.03 eV lower. Among the states within 0.1 eV of the edge, that vertical distance falls to zero."]}, "run_times": {"this_property": ["r²SCAN single point with band energies, 5 runs (12 atoms, 30 k-points): from 5 s (bands at 55 k-points) to 11 s (bands at 320 k-points) on 16 vCPUs, summing to 42 s.", "r²SCAN single point with band energies (12 atoms, 30 k-points, bands at 1 k-point): 10 s on 4 vCPUs (Intel Xeon).", "BoltzTraP2, band interpolation and Boltzmann transport (12 atoms, 7 bands, 297 irreducible k-points): 6 s on 4 vCPUs (Intel Xeon).", "Together these used 12 vCPU-minutes."]}}